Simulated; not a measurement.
{"molecule": "GaHCl2", "what": "The cross section and rate for the ionisation of dichlorohydridogallium by electrons, with its polarisability, in the gas", "formula": "HCl2Ga", "about": "Each species is calculated as one molecule in vacuum, in its lowest form found. Molecules are chosen to fill series, and some have never been made.", "series": ["The ions of MHCl2, in the gas", "The ions of GaCl2X, in the gas", "The ions of GaHX2, in the gas", "The ions of GaH₃₋ₙClₙ, in the gas", "The ions of GaHClₙ, in the gas"], "method": {"structure": "The lowest form found of the neutral, a singlet, from starts that the learned potential OrbMol-v2 proposed. It was relaxed in ωB97X-D3(BJ), in PySCF.", "cross_section": "The binary-encounter-Bethe (BEB) model of Kim and Rudd (Phys. Rev. A 50, 3954), a formula with no fitted constant, on the binding and kinetic energies of Hartree–Fock orbitals from PySCF 2.15.1. Those are in def2-TZVP. The level with the largest share (95%) of the orbital that ωB97X-D3(BJ)'s ion lacks is moved to ωB97M-V's vertical ionisation energy, as is any that lies above that, and the others keep Hartree–Fock's energies, which are often too deep. The rates depend strongly on those levels, so they're rougher than the peak. It's the total over all the ions that a collision gives, but leaves out excitation followed by autoionisation. Orbitals of like energies are listed together. Atoms beyond Ne have that basis uncontracted, and SBKJC core potentials, after Huo and Kim (Chem. Phys. Lett. 319, 576). Ionisation from those cores is left out.", "on_G₀W₀'s_levels": "The same sum, on ωB97X-D3(BJ)'s orbitals in that basis, with their binding energies from PySCF's G₀W₀ (density-fitted, by analytic continuation), and with no level moved. Each estimates a band of the photoelectron spectrum, without spin–orbit coupling, though beyond about 20 eV a real band often breaks up into satellites. Levels that DFT puts deeper than 40 eV only keep DFT's energies, and are marked so. A level's make-up is Löwdin's, in the free atoms' orbitals.", "dipole_and_polarisability": "ωB97M-V without its VV10 term, in PySCF, with all electrons in x2c-TZVPPall and diffuse functions. The polarisability is the electronic part alone, from the dipole in small static fields."}, "checks_against_measurements": ["On 13 measured peak cross sections of main-group molecules (etchants, CO2 and halides of Si, Ga, Ge and Sn), BEB on Hartree–Fock's levels is off by a mean of 1.54 Å² (20.6%), and it misses the limits that were set beforehand (20% in values, 50% in their differences, and 85% of those with the right sign). Its mean signed error is -9.8%, and its largest is 3.71 Å². Its differences between related molecules are 38% off, and 10 of the 11 that are clearly not zero have the right sign. On those 13, BEB on G₀W₀'s levels is off by 22.7%, and misses the limits too. On 7 more (alcohols, oxides of nitrogen and C2H2), which are too few to judge, the two are off by 12.5% and 20.6%, or 16.1% and 19.5% with a rough value for SiMe4.", "The rates, and the cross sections away from the peak, aren't checked.", "On 240 measured photoelectron bands up to 20 eV, of 50 small closed-shell molecules with no metal (matched in order), G₀W₀ is off by a mean of 0.24 eV (1.6%) and at most 1.0 eV, which passes the limit of 3% that was set beforehand. On 58 measured first bands of closed shells, many with heavy atoms, G₀W₀ is off by a mean of 0.15 eV (1.3%) and at most 0.5 eV, which passes the limit of 3% that was set beforehand. Radicals' aren't checked.", "On 16 measured polarisabilities (of hydrides, halides, three metallocenes and OsO4), ωB97M-V is off by a mean of 0.31 Å³ (3.6%), which passes the limit of 6% that was set beforehand, as do its trends. It had no case like this one, so this counts as unchecked."], "vertical_ionisation_energy_eV": {"ωB97M-V": 11.64, "PBE0-D3(BJ)": 11.32, "r²SCAN-D4": 11.16, "B2GP-PLYP-D3(BJ)": 11.65, "CCSD(T)": 11.73}, "Hartree–Fock_orbitals_[binding_eV,kinetic_eV,electrons]": [[12.4, 26.7, 4, "moved to the ionisation energy"], [12.7, 24.4, 2], [13.2, 22.1, 2], [14.0, 27.0, 2], [14.1, 20.5, 2], [17.1, 21.0, 2], [29.1, 33.7, 2], [29.6, 27.4, 2], [33.9, 345.2, 10], [125.0, 166.7, 6], [180.9, 88.6, 2]], "BEB_cross_section_Å²": {"12 eV": 0.0698, "15 eV": 1.16, "20 eV": 3.54, "30 eV": 6.54, "50 eV": 8.9, "70 eV": 9.34, "100 eV": 9.03, "200 eV": 7.16, "500 eV": 4.31, "1000 eV": 2.67}, "its_peak": {"eV": 72, "Å²": 9.35}, "BEB_rate_coefficient_for_Maxwellian_electrons_m³_per_s": {"kT = 2 eV": {"value": 1.5e-16, "with_the_methods'_highest_and_lowest_ionisation_energies": [1.4e-16, 1.8e-16]}, "kT = 3 eV": {"value": 1.6e-15, "with_the_methods'_highest_and_lowest_ionisation_energies": [1.5e-15, 1.8e-15]}, "kT = 5 eV": {"value": 1.2e-14, "with_the_methods'_highest_and_lowest_ionisation_energies": [1.2e-14, 1.3e-14]}, "kT = 10 eV": {"value": 6.5e-14, "with_the_methods'_highest_and_lowest_ionisation_energies": [6.4e-14, 6.8e-14]}}, "on_G₀W₀'s_levels": {"G₀W₀_levels_[binding_eV,kinetic_eV,electrons,make-up]": [[11.9, 26.1, 4, "99% Cl 3p"], [11.9, 30.3, 2, "78% Cl 3p"], [12.6, 22.5, 2, "88% Cl 3p"], [13.3, 28.5, 2, "87% Cl 3p"], [13.4, 21.2, 2, "53% Cl 3p, 21% H 1s"], [16.3, 22.4, 2, "38% Cl 3p, 35% Ga 4s"], [24.7, 98.8, 2, "67% Cl 3s, 22% Ga 3d"], [25.3, 96.5, 2, "65% Cl 3s, 22% Ga 3d"], [28.0, 271.4, 4, "78% Ga 3d"], [28.0, 351.5, 6, "99% Ga 3d"], [106.9, 165.6, 6, "100% Ga 3p", "DFT's"], [157.8, 87.9, 2, "99% Ga 3s", "DFT's"]], "BEB_cross_section_Å²": {"12 eV": 0.0278, "15 eV": 1.35, "20 eV": 3.83, "30 eV": 6.96, "50 eV": 9.37, "70 eV": 9.8, "100 eV": 9.47, "200 eV": 7.59, "500 eV": 4.63, "1000 eV": 2.89}, "its_peak": {"eV": 71, "Å²": 9.8}, "BEB_rate_coefficient_for_Maxwellian_electrons_m³_per_s": {"kT = 2 eV": 1.7e-16, "kT = 3 eV": 1.7e-15, "kT = 5 eV": 1.3e-14, "kT = 10 eV": 6.9e-14}, "agreement": "Its first level, at 11.84 eV, is 1% above ωB97M-V's vertical ionisation energy without its spin–orbit shift. Its peak is 5% above that on Hartree–Fock's levels, and its rate at kT = 3 eV is 10% above theirs."}, "in_ωB97M-V": {"dipole_moment_D": 1.8, "mean_polarisability_Å³": 8.34}, "atoms_in_ωB97X-D3(BJ)_Å": "Ga 0.000 0.000 0.000; H 0.419 -0.938 -1.148; Cl -0.061 2.112 -0.213; Cl -0.553 -0.718 1.921", "run_times": ["ωB97X-D3(BJ) relaxations of a neutral species, with its vibrations, and its single points in four functionals and with spin–orbit coupling, and its ions at that structure, its Hartree–Fock orbitals and its dipole in small fields, in PySCF (4 atoms): 171 s on 4 vCPUs (AMD EPYC).", "ωB97X-D3(BJ) single points of a neutral and its cation, with the neutral's Hartree–Fock orbitals and G0W0 levels, in PySCF (4 atoms): 47 s on 4 vCPUs (AMD EPYC)."]}